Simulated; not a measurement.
{"formula": "MnRuGe", "space_group": "P-62m", "property": "magnetic moments under pressure", "method": {"name": "r²SCAN, from cells of slightly less and more volume with the shape and atoms relaxed, at 0 K", "program": "dft", "known_error": "In our tests of r²SCAN on three strongly magnetic metals, the net moment's fall with pressure was within 12% of the measured one in two of them, but three times too small in YFe₂, and in 29 crystals whose d ln m/d ln V was 1 or more, another meta-GGA found no magnetic order in half, and typically differed by a factor of two in the rest."}, "notes": ["r²SCAN can give V, Cr or Mn moments that are too large, or that the real metal lacks, and may then make it far too soft. In one test, on ten metals in which a third or more of the atoms were of those elements and had at least 1 μB, three bulk moduli were 24 to 43% below the measured ones, and the rest within 18%.", "The remaining notes are on the crystal's structure and ground state.", "r²SCAN can give a metal moments that are too large, or that the real one lacks, and can choose the wrong order.", "r²SCAN's large moments on Mn made several metals' volumes over 5% too large in our tests."], "values": {"log_moment_slope_with_log_volume": 0.32, "hydrostatic_bulk_modulus_GPa": 168}, "structure": {"cell": {"a": 6.819, "c": 3.214}, "sites": [["Mn", "3f", 0.3929, 0, 0], ["Ru", "3g", 0.7297, 0, 0.5], ["Ge", "1a", 0, 0, 0], ["Ge", "2d", "1/3", "2/3", 0.5]], "relaxed_in": "r²SCAN", "starting_structure": "a calculated one from the Alexandria database"}, "ground_state": {"method": "r²SCAN", "program": "dft", "energy_above_hull_meV_per_atom": 0, "magnetic_order": "ferromagnetic"}, "notes_on_the_results": {"notes": ["With 2% less and more volume (steps of 0.02 in ln V), and the shape and atoms relaxed, in the same magnetic order, the pressure changes by +3.51 and −3.20 GPa, which is a bulk modulus of 168 GPa. Each 1% of volume changes a by 0.22% and c by 0.56%.", "The integral of the spin density's size, which is 1.54 μB per atom, changes by −0.65% when squeezed and by +0.64% when stretched, so d ln m/d ln V is 0.32. The net moment changes by −0.016 and +0.015 μB per formula unit."]}, "run_times": {"this_property": ["r²SCAN relaxation in a fixed cell, 7 runs (9 atoms, 960 k-points, spin-polarised): from 15 s (2 steps) to 36 s (1 step) on 16 vCPUs, summing to 3.0 min."]}}